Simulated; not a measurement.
{"film": "amorphous InGaZnO₄ (cooled at 270 K/ps)", "defect": "an oxygen vacancy", "method": "Plane-wave PAW DFT in VASP 6.6.1, with the potentials In_d, Ga_d_GW, Zn, O and H, at 450 eV, in a periodic amorphous cell of about 72 metal atoms, made self-consistent at the one k-point (¼, ¼, ¼). Each run begins with a rough one in PBEsol, which in a charged cell gives a BRMIX warning, as it starts from neutral atoms. Every run is a single point at a structure that r²SCAN relaxed in our DFT code, in a cell that a learned potential had quenched. A defect's structure is a minimum from a search about one site. It needn't be the lowest there, nor its charge the stable one. The cell has one defect for about 100 O, and a uniform background cancels any charge. Its O are matched to the perfect film's by the least movement, which also names any vacant site, and a distance from the defect is from the nearest of that site and its H. r²SCAN and LAK are meta-GGAs, and HSE06 is a screened hybrid. A quadrupole coupling, as NMR sees it, is C_Q = eQV_zz/h, where V_zz is the largest principal value in size of the electric field gradient at the nucleus, with the atoms at rest and no spin. η is that tensor's asymmetry, from 0 to 1, and near 1 the sign of C_Q means little. Q is 2.85783 for ²H, −25.58 for ¹⁷O, 772 for ¹¹⁵In, 107 for ⁷¹Ga and 122 for ⁶⁷Zn, in mb (Pyykkö, Mol. Phys. 116, 1328, 2018), the last good to 8%. The cores are frozen, so their polarisation is left out. The atoms described are any H, any hydroxyl's O, the nearest metal to any H on metal and, where electrons are trapped, the nearby metal or pair of metals whose spheres gain most s electrons in r²SCAN. Beside an H, those must also match the metals that hold the electrons in our DFT code. If that leaves no O or no metal, the most changed one is added, which is that within 4 Å whose 1s level the defect moves most, up or down. In, Ga and Zn count as bonded to O within 2.65, 2.35 and 2.5 Å, and to H within 2.45, 2.2 and 2.25, and H to O within 1.3.", "film's_making": "The film is modelled by 8 cubic, periodic and stoichiometric cells of 168 atoms, with no surface and no hydrogen of their own. A learned potential cooled each from a melt, at 270 K/ps from 1,900 to 700 K, at no pressure. r²SCAN relaxed the cells to zero pressure, though a cube keeps a shear stress of about 1 GPa, and aged them: it put a vacancy (neutral, and +2) or a proton at each O, or a hydride beside each metal atom, relaxed, undid that and relaxed again, and kept any form that was over 0.04 eV lower with no O–O or metal–metal bond. A wider search can still find lower ones. A sputtered or ALD film isn't made so, and its structure may differ.", "known_errors": "Against PySCF's r²SCAN with all electrons in 11 small molecules, the gradients at In, Ga and Zn were on average 10 to 12% too small with the usual potentials, and 2 to 4% with semicore ones, which free the next s and p shells. With either they were about 4% too small at O, and 3% too large at H. In four cells of amorphous InGaZnO₄, semicore potentials raised In's by 10%, Ga's by 9% and Zn's by 4%. No value here is corrected for that. In five defects' cells with the usual potentials, a cutoff of 600 eV or four k-points moved an element's in r²SCAN by under 1% on average. No larger cell was tried, and no second code has repeated a film.", "lab_check": "Against seven measured couplings of Zn, Ga and O in crystalline oxides and hydroxides, r²SCAN's median miss was 20%, which misses our bar of 15%, LAK's 20% and HSE06's 18%. r²SCAN's were 20 to 26% too small at three Ga, 43% at the one Zn, and up to 17% too large at three O. With semicore potentials, which we tried afterwards, its median miss was 18%. We found none at In or H, or in a film.", "series": "Quadrupole couplings: oxygen vacancies in amorphous InGaZnO₄ (cooled at 270 K/ps)", "cell": {"name": "cell 2, site 153", "atoms_with_no_defect": "In24 Ga24 Zn24 O96", "side_Å": 13.05, "film's_density_g/cm³": 5.75}, "charge": "+2", "metals_about_the_vacant_site_in_the_perfect_film": "InGaZn", "atoms_within_4_Å_of_the_defect_or_described_below,_by_their_numbers_in_this_cell,_xyz_in_Å": "the vacant site: 0.00 0.00 0.00; Zn 55: 0.45 -1.67 -0.13; O 116: -0.51 -0.70 1.53; In 0: -1.65 0.55 -1.21; O 108: 0.14 0.97 -2.25; O 111: 2.29 -1.14 -0.18; O 138: -1.85 -1.46 -1.68; Ga 37: 0.72 -0.21 2.83; O 140: -3.01 0.64 0.57; O 124: -1.50 2.74 -0.49; Zn 52: 3.10 0.64 0.46; O 161: -0.60 -3.16 0.37; O 72: 2.38 0.11 2.23; O 86: 1.17 -2.14 -2.35; Zn 65: -1.58 -2.44 1.99; Zn 67: 0.95 -0.37 -3.43; In 5: -2.07 0.69 2.84; O 123: -0.11 1.35 3.37; Ga 31: 0.50 2.80 -2.44; Zn 53: -2.35 -3.04 -0.61; Ga 47: 2.99 -1.64 -1.91; O 91: 3.37 1.86 -0.99", "about_this_form": ["A wider search in r²SCAN has since found a lower form at this site and charge.", "The film doesn't go back once this defect is undone, so its changes include a lasting rearrangement."], "nuclei": [{"nucleus": "¹⁷O of atom 140", "is": "the most changed O within 4 Å", "neighbours_(and_how_many_O_each_metal_has)": "Ga at 1.84 Å (4 O), Ga at 1.92 Å (4 O), In at 2.24 Å (5 O), In at 2.46 Å (6 O)", "from_the_defect_Å": 3.13, "in_the_perfect_film": "Ga at 1.80 Å (4 O), Ga at 1.85 Å (4 O), In at 2.24 Å (6 O)", "moved_from_there_Å": 0.37, "in_the_perfect_film_in_r²SCAN": {"C_Q_MHz": 5.16, "η": 0.69}, "C_Q_MHz": {"r²SCAN": -3.17, "LAK": -2.93, "HSE06": -3.34}, "η": {"r²SCAN": 0.49, "LAK": 0.47, "HSE06": 0.49}}, {"nucleus": "⁶⁷Zn of atom 55", "is": "the most changed metal within 4 Å", "neighbours": "O at 1.89, 1.92, 2.15 and 2.38 Å; nearest metal Zn at 3.03 Å", "from_the_defect_Å": 1.73, "in_the_perfect_film": "O at 1.93, 1.95, 2.00, 2.12 and 2.50 Å; nearest metal Zn at 2.98 Å", "moved_from_there_Å": 0.59, "in_the_perfect_film_in_r²SCAN": {"C_Q_MHz": 25.1, "η": 0.18}, "C_Q_MHz": {"r²SCAN": -37.5, "LAK": -38.0, "HSE06": -39.2}, "η": {"r²SCAN": 0.72, "LAK": 0.73, "HSE06": 0.68}}], "other_atoms_within_4_Å": {"columns": "the atom (and its neighbours), its distance from the defect in Å, C_Q in MHz in the perfect film in r²SCAN, the same here in r²SCAN, LAK and HSE06, and η here in r²SCAN", "rows": ["O 116 (InGaZn2) 1.76 3.88 2.39 2.18 2.54 0.72", "In 0 (5 O, was 6 O) 2.12 -228 170 166 181 0.47", "O 108 (InGaZn) 2.46 5.85 5.58 5.13 5.82 0.28", "O 111 (GaZn3) 2.56 2.94 1.36 1.23 1.46 0.72", "O 138 (In2Zn, was In2Zn2) 2.90 3.41 5.24 4.87 5.47 0.64", "Ga 37 (4 O) 2.92 13.9 -13.7 -13.8 -14.3 0.31", "O 124 (In3Ga) 3.16 3.08 2.48 2.25 2.61 0.83", "Zn 52 (4 O) 3.20 23.9 -25.3 -25.4 -26.4 0.57", "O 161 (Zn4) 3.24 -2.81 -1.73 -1.63 -1.81 0.87", "O 72 (InGaZn2) 3.26 -3.65 4.05 3.80 4.21 0.28", "O 86 (Ga2Zn2) 3.38 -2.49 -3.63 -3.44 -3.80 0.63", "Zn 65 (5 O, was 4 O) 3.52 13.0 21.4 21.9 21.5 0.43", "Zn 67 (4 O) 3.58 -25.1 -18.8 -18.9 -19.7 0.81", "In 5 (6 O) 3.58 276 176 175 187 0.40", "O 123 (InGa2) 3.63 4.59 4.54 4.17 4.78 0.86", "Ga 31 (4 O) 3.75 -17.2 12.1 12.2 12.5 0.69", "Zn 53 (4 O, was 5 O) 3.89 -18.7 -20.3 -20.7 -21.4 0.84", "Ga 47 (4 O, was 5 O) 3.90 20.1 23.9 24.2 24.8 0.92", "O 91 (InGaZn) 3.97 5.11 5.14 4.75 5.36 0.58"]}, "run_times": ["r²SCAN ground state, with core levels and field gradients, in VASP, 2 runs (167 to 168 atoms): 727 to 799 s each on 16 vCPUs (AMD EPYC).", "LAK ground state, with core levels and field gradients, in VASP (167 atoms): 766 s on 16 vCPUs (Intel Xeon).", "HSE06 ground state, with core levels and field gradients, in VASP (167 atoms): 2,003 s on 16 vCPUs (Intel Xeon)."]}